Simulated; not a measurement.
{"material": "amorphous SiO₂/largely crystalline HfO₂ with an oxide layer of 75% Zr and 25% Nb", "family": "dipole layers between amorphous silica and largely crystalline hafnia", "design": {"dopant": "Nb", "codopant": "Zr", "share": 75}, "added_cations_1e14_per_cm2": {"Nb": 1.81, "Zr": 5.44}, "method": "Learned potentials made this structure. NEP89 quenched the two films, and PET-MAD relaxed them, and then, with every mass set to 25 u, melted the middle of the stack at 5000 K, held it at 3200 K for 4.5 ps, cooled it to 1400 K in 9 ps and then to 100 K, and relaxed it. r²SCAN at 500 eV (PAW, Γ point, dipole correction) then relaxed it for up to 12 steps, towards 0.12 eV/Å. Atoms tagged 0 stayed where the potentials put them, and those tagged 2 moved as one body. The undoped stacks' and crystalline oxides' values were calculated beforehand in the DFT code, with the same PAW files. A threshold shift is the vacuum step of a blank, which is the same stack with a layer of HfO₂, less this stack's.", "check_against_measurements": "This method missed its check: for six elements, differences between mean shifts were 0.32 V off, where 0.25 was allowed and predicting no change gives 0.44. That supports a large change's direction, and not its size. The other quantities are unchecked. No measured shift was compared for Nb. No measured shift was compared for Zr.", "limits": "There is no silicon channel, gate metal or fixed charge, and the layer was put at the interface by hand. The potentials have no explicit long-range electrostatics. PET-MAD's energies favour large dipoles more than r²SCAN's do, so it probably exaggerates differences between layers. The slab's free faces can set its gap. The melt's height is fixed by an assumed volume for each oxide, which the added thickness mostly repeats.", "note": "This is one small glass. Its step scatters from glass to glass by 0.6 to 1.2 V, depending on the layer, so only the mean of many is a prediction. A state's shares are as the DFT code divides it among the atoms, and another division would give other shares.", "zero_of_the_shifts": "The blank only adds HfO₂ to HfO₂, which should shift nothing, yet its vacuum step lies 0.26 ± 0.05 V from that of the stack with no layer, for an unknown cause. So the zero of these shifts is unsure by about that much, and those from the blank were mostly more negative than the measured ones. This layer's mean shift is negative from the blank and positive from the stack with no layer, so the calculation doesn't show which way it moves a threshold.", "threshold_shift_of_all_cells_V": {"mean": -0.087, "standard_error": 0.065, "cells": 128, "mean_from_the_stack_with_no_layer": 0.178}, "r2SCAN": {"vacuum_step_hafnia_less_silica_eV": -1.459, "slab_gap_eV": 3.77, "highest_filled_state_shares": {"Si": 0.0, "O": 0.95, "Hf": 0.03, "Nb": 0.0, "Zr": 0.01}, "lowest_empty_state_shares": {"Si": 0.01, "O": 0.32, "Hf": 0.07, "Nb": 0.57, "Zr": 0.03}, "threshold_shift_V": -0.324, "largest_force_left_eV_per_angstrom": 0.65, "dopants": {"Nb": {"effective_coordination_number": 4.98, "oxygen_bond_angstrom": 1.95, "share_of_its_oxygens_on_Si": 0.25, "share_of_its_oxygens_on_Hf": 0.67}, "Zr": {"effective_coordination_number": 4.69, "oxygen_bond_angstrom": 2.044, "share_of_its_oxygens_on_Si": 0.37, "share_of_its_oxygens_on_Hf": 0.67}}, "Si_O_Si_bridges": 41, "oxygens_on_one_Si": 14, "O_O_bonds": 0}, "structure_from_the_learned_potentials": {"cell_angstrom": [10.5, 10.5, 29.0], "elements": "Si Si Si O O Si O Si O O O O O Si O Si O Si O O O Si O O Si O O O O O Si Si Si O Si Si O Si O O O O Si O Si O O O O O Si Si O O O Si Si O O O Si O O Si O O O O O O O O O O Hf O Hf Hf Hf O O Hf O O O O O O Hf Hf O Hf Hf O O Hf Hf O O Hf Hf Hf O O O Hf O Hf O Hf Hf O O O O O Hf O O Hf O O O O O O O O O O Hf O O O O O Hf O O Hf O O O Hf Nb O Zr O O O O O Nb Zr O O O O O O Zr O O Zr Zr Zr O O O", "tags": "0111111110000101010111011111001000110011111001111100000000010000100101112111222211211221122121221212212121112212111211221111212112112221212222211111111111111111111111111", "positions_angstrom": [[6.223, 4.49, 6.415], [5.379, 4.49, 9.204], [8.675, 2.568, 10.766], [5.909, 1.797, 12.309], [8.01, 3.468, 20.041], [2.474, 5.259, 9.725], [3.835, 4.918, 8.86], [10.409, 7.072, 16.692], [1.116, 4.917, 8.93], [4.187, 0.811, 5.764], [7.568, 8.087, 5.866], [6.368, 3.982, 7.943], [7.666, 4.291, 5.667], [3.932, 8.666, 11.574], [9.73, 7.758, 7.347], [5.468, 0.496, 11.47], [4.166, 2.169, 7.958], [9.186, 2.632, 13.802], [9.373, 4.705, 7.601], [9.17, 1.891, 12.208], [4.69, 9.881, 12.346], [1.429, 7.716, 12.793], [4.89, 8.663, 6.219], [0.982, 9.073, 13.641], [8.09, 8.212, 12.228], [6.204, 5.752, 9.765], [7.507, 7.744, 10.787], [6.696, 10.262, 10.682], [3.679, 10.112, 8.058], [10.27, 10.38, 7.075], [7.434, 0.108, 9.261], [9.988, 9.17, 8.088], [6.169, 7.696, 6.675], [6.127, 0.39, 8.24], [6.272, 7.34, 9.851], [6.058, 3.378, 11.862], [9.416, 6.224, 5.318], [9.2, 7.764, 5.812], [9.835, 3.421, 10.039], [0.911, 6.36, 13.442], [3.062, 7.763, 12.614], [0.771, 8.167, 11.309], [1.724, 8.328, 9.963], [8.571, 9.499, 8.766], [10.389, 3.931, 8.614], [4.95, 7.836, 10.649], [8.256, 1.467, 9.651], [7.548, 3.59, 11.24], [2.4, 6.9, 9.703], [5.0, 5.021, 16.183], [9.216, 4.729, 5.971], [3.746, 9.859, 6.438], [6.428, 7.874, 8.298], [5.076, 3.48, 5.809], [2.205, 9.547, 5.897], [0.645, 10.102, 5.741], [0.906, 2.618, 6.072], [0.977, 9.071, 8.709], [0.717, 1.18, 5.27], [5.18, 3.53, 10.501], [3.995, 2.358, 6.338], [5.842, 6.102, 6.377], [2.51, 2.918, 5.946], [4.596, 0.791, 8.721], [4.451, 0.964, 10.292], [0.59, 2.769, 7.692], [10.373, 3.712, 5.395], [2.858, 9.326, 10.539], [10.183, 8.895, 5.046], [9.024, 9.511, 11.991], [1.38, 1.461, 11.765], [5.724, 4.355, 13.102], [9.843, 4.618, 22.131], [7.83, 10.016, 16.408], [3.575, 1.947, 15.785], [10.401, 0.879, 14.186], [1.094, 0.483, 22.424], [6.343, 8.392, 23.521], [2.839, 3.145, 23.524], [6.343, 9.866, 22.132], [4.603, 5.825, 20.267], [6.333, 2.029, 19.856], [6.342, 1.893, 21.939], [1.313, 2.949, 19.264], [6.85, 8.819, 18.876], [4.591, 1.849, 23.896], [1.092, 1.854, 23.897], [5.623, 2.709, 15.31], [3.049, 1.815, 19.676], [9.842, 3.147, 23.524], [2.844, 9.868, 22.138], [9.969, 7.178, 19.87], [6.339, 3.144, 23.523], [0.998, 8.266, 16.937], [1.093, 7.102, 23.897], [9.846, 8.396, 23.526], [5.048, 9.691, 17.871], [2.843, 1.896, 21.938], [1.006, 5.845, 20.314], [4.592, 0.482, 22.423], [4.59, 5.73, 22.417], [8.365, 10.25, 18.385], [6.346, 7.142, 21.934], [5.533, 8.429, 16.409], [8.088, 1.849, 23.895], [0.108, 0.079, 12.43], [8.115, 6.269, 20.223], [9.704, 2.389, 19.722], [8.093, 7.099, 23.89], [1.092, 5.735, 22.421], [6.202, 7.2, 19.788], [1.088, 4.296, 23.95], [4.536, 3.21, 19.923], [4.712, 0.701, 20.327], [6.43, 0.685, 18.32], [4.591, 4.29, 23.945], [7.015, 1.763, 16.423], [5.009, 0.625, 16.354], [9.848, 1.898, 21.94], [2.843, 8.394, 23.524], [3.122, 2.714, 13.981], [9.412, 6.723, 17.953], [1.066, 0.69, 20.23], [10.382, 0.079, 17.375], [8.091, 4.291, 23.946], [0.468, 5.585, 16.296], [9.845, 9.868, 22.137], [3.056, 0.133, 18.408], [8.26, 1.815, 14.854], [6.342, 4.616, 22.132], [2.829, 6.791, 19.797], [2.411, 4.53, 11.177], [4.594, 7.097, 23.89], [2.841, 7.145, 21.937], [9.853, 7.148, 21.938], [7.707, 3.952, 16.348], [8.091, 5.73, 22.419], [9.947, 4.11, 18.396], [2.839, 4.618, 22.135], [8.092, 0.48, 22.424], [4.595, 9.539, 23.948], [8.091, 9.54, 23.949], [1.095, 9.544, 23.954], [4.662, 4.514, 18.28], [6.322, 4.556, 14.986], [0.121, 3.536, 13.689], [0.638, 10.059, 15.555], [2.336, 0.342, 15.685], [2.748, 5.429, 18.226], [1.431, 8.193, 19.751], [6.32, 5.844, 18.327], [7.074, 8.602, 13.46], [1.281, 4.102, 17.617], [1.182, 9.841, 18.724], [8.888, 6.884, 12.742], [8.705, 1.802, 18.038], [9.478, 7.604, 15.448], [1.372, 2.972, 16.288], [8.172, 0.812, 20.295], [8.322, 4.08, 13.804], [7.964, 4.598, 18.257], [4.312, 8.103, 19.124], [6.288, 3.208, 18.124], [9.538, 5.734, 14.134], [1.85, 3.171, 12.605], [7.206, 8.274, 15.405], [3.449, 2.91, 17.646], [7.36, 6.215, 15.049], [9.655, 9.089, 19.396]]}, "structure_after_r2SCAN": {"cell_angstrom": [10.5, 10.5, 29.0], "elements": "Si Si Si O O Si O Si O O O O O Si O Si O Si O O O Si O O Si O O O O O Si Si Si O Si Si O Si O O O O Si O Si O O O O O Si Si O O O Si Si O O O Si O O Si O O O O O O O O O O Hf O Hf Hf Hf O O Hf O O O O O O Hf Hf O Hf Hf O O Hf Hf O O Hf Hf Hf O O O Hf O Hf O Hf Hf O O O O O Hf O O Hf O O O O O O O O O O Hf O O O O O Hf O O Hf O O O Hf Nb O Zr O O O O O Nb Zr O O O O O O Zr O O Zr Zr Zr O O O", "tags": "0111111110000101010111011111001000110011111001111100000000010000100101112111222211211221122121221212212121112212111211221111212112112221212222211111111111111111111111111", "positions_angstrom": [[6.223, 4.49, 6.415], [5.349, 4.487, 9.152], [8.704, 2.501, 10.598], [5.917, 1.813, 12.276], [8.827, 3.443, 19.669], [2.542, 5.333, 9.492], [3.85, 4.845, 8.629], [11.101, 6.839, 16.32], [1.103, 4.975, 8.862], [4.187, 0.811, 5.764], [7.568, 8.087, 5.866], [6.368, 3.982, 7.943], [7.666, 4.291, 5.667], [3.97, 8.678, 11.551], [9.73, 7.758, 7.347], [5.531, 0.482, 11.458], [4.166, 2.169, 7.958], [9.345, 2.54, 13.469], [9.373, 4.705, 7.601], [9.273, 1.769, 11.962], [4.75, 9.868, 12.347], [1.641, 7.41, 12.586], [4.89, 8.663, 6.219], [1.2, 8.854, 13.298], [8.534, 8.263, 11.881], [6.072, 5.774, 9.811], [7.564, 7.746, 10.688], [6.824, 10.357, 10.691], [3.679, 10.112, 8.058], [10.27, 10.38, 7.075], [7.462, 0.126, 9.204], [9.988, 9.17, 8.088], [6.169, 7.696, 6.675], [6.127, 0.39, 8.24], [6.279, 7.357, 9.826], [6.062, 3.352, 11.715], [9.416, 6.224, 5.318], [9.2, 7.764, 5.812], [9.878, 3.45, 10.043], [1.215, 6.018, 13.26], [3.285, 7.554, 12.491], [0.99, 7.523, 11.065], [1.803, 8.204, 9.822], [8.571, 9.499, 8.766], [10.389, 3.931, 8.614], [4.986, 8.055, 10.496], [8.342, 1.482, 9.406], [7.512, 3.47, 10.993], [2.668, 6.973, 9.271], [5.546, 5.123, 15.987], [9.216, 4.729, 5.971], [3.746, 9.859, 6.438], [6.428, 7.874, 8.298], [5.076, 3.48, 5.809], [2.205, 9.547, 5.897], [0.645, 10.102, 5.741], [0.906, 2.618, 6.072], [0.977, 9.071, 8.709], [0.717, 1.18, 5.27], [5.103, 3.49, 10.415], [3.995, 2.358, 6.338], [5.842, 6.102, 6.377], [2.51, 2.918, 5.946], [4.596, 0.791, 8.721], [4.467, 0.884, 10.296], [0.59, 2.769, 7.692], [10.373, 3.712, 5.395], [2.687, 9.318, 10.69], [10.183, 8.895, 5.046], [9.553, 9.439, 11.381], [1.584, 1.646, 11.501], [5.816, 4.454, 12.867], [10.709, 4.563, 21.749], [9.154, 9.507, 16.022], [3.984, 1.89, 15.433], [10.792, 0.714, 13.806], [1.96, 0.428, 22.042], [7.209, 8.336, 23.139], [3.705, 3.09, 23.141], [7.209, 9.81, 21.75], [5.487, 5.778, 19.896], [7.242, 1.947, 19.47], [7.208, 1.838, 21.556], [2.126, 2.912, 19.065], [7.691, 8.814, 18.54], [5.457, 1.793, 23.514], [1.959, 1.798, 23.514], [6.015, 2.801, 14.996], [3.886, 1.791, 19.327], [10.708, 3.092, 23.141], [3.71, 9.813, 21.756], [10.81, 7.123, 19.478], [7.206, 3.088, 23.141], [1.419, 8.226, 16.368], [1.959, 7.046, 23.515], [10.712, 8.341, 23.143], [5.786, 9.715, 17.626], [3.709, 1.84, 21.556], [1.851, 5.818, 19.972], [5.458, 0.426, 22.041], [5.456, 5.675, 22.034], [9.215, 10.196, 17.929], [7.212, 7.086, 21.552], [6.356, 8.555, 16.121], [8.954, 1.793, 23.512], [0.584, 0.008, 12.063], [8.959, 6.239, 19.889], [10.494, 2.348, 19.35], [8.96, 7.043, 23.508], [1.958, 5.68, 22.038], [7.092, 7.177, 19.419], [1.955, 4.24, 23.568], [5.415, 3.126, 19.627], [5.597, 0.597, 19.881], [7.279, 0.606, 17.834], [5.457, 4.234, 23.562], [7.38, 1.886, 16.126], [5.591, 0.697, 16.093], [10.715, 1.842, 21.558], [3.709, 8.339, 23.141], [3.441, 2.722, 13.664], [10.158, 6.522, 17.638], [1.955, 0.575, 19.897], [11.198, 0.231, 17.122], [8.957, 4.236, 23.564], [1.556, 5.538, 16.236], [10.711, 9.813, 21.754], [3.831, 0.126, 18.032], [8.657, 1.673, 14.625], [7.208, 4.56, 21.749], [3.686, 6.766, 19.457], [2.566, 4.695, 10.986], [5.46, 7.041, 23.508], [3.707, 7.09, 21.554], [10.719, 7.092, 21.555], [8.298, 4.124, 15.914], [8.957, 5.675, 22.037], [10.782, 3.995, 18.025], [3.706, 4.562, 21.753], [8.958, 0.425, 22.041], [5.461, 9.483, 23.566], [8.957, 9.485, 23.567], [1.961, 9.488, 23.571], [5.486, 4.508, 18.056], [6.648, 4.64, 14.627], [0.24, 3.463, 13.447], [1.046, 10.017, 15.225], [2.827, 0.245, 15.251], [3.61, 5.35, 18.017], [2.249, 8.034, 19.037], [7.177, 5.809, 17.973], [7.784, 8.822, 13.228], [2.159, 4.021, 17.372], [1.974, 9.838, 18.336], [9.29, 6.881, 12.322], [9.391, 1.805, 17.702], [9.96, 6.932, 15.162], [2.124, 2.828, 16.041], [9.011, 0.748, 19.922], [8.39, 3.901, 13.402], [8.816, 4.557, 17.807], [5.161, 8.082, 18.822], [7.063, 3.178, 17.776], [9.703, 5.546, 13.652], [2.077, 3.307, 12.412], [7.96, 8.195, 15.089], [4.173, 2.9, 17.394], [7.669, 6.247, 14.397], [10.476, 9.043, 19.019]]}, "run_times": ["melt and quench of 2 cells with the learned potential PET-MAD, 64 runs (169 atoms): 2,537 to 5,374 s each on 4 vCPUs (AMD EPYC, Intel Xeon).", "r²SCAN relaxation, 128 runs (169 atoms): 93 to 1,081 s each on 16 vCPUs (AMD EPYC, Intel Xeon).", "HSE06 single point, 4 runs (169 atoms): 486 to 819 s each on 16 vCPUs (AMD EPYC, Intel Xeon)."]}